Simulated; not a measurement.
{"formula": "SnGeS2", "space_group": "Pmn2_1", "property": "band gap", "method": {"name": "HSE06, without phonons or spin–orbit coupling, but for the values that name the coupling", "program": "dft", "known_error": "In our tests on 150 semiconductors to which it gave 1 to 4 eV, HSE06 missed the measured gap by 0.3 eV on average, and was up to about 1 eV too narrow in ionic ones."}, "notes": ["HSE06's band edges were sought on its k-mesh, at points where the ground state's bands lie at or near their edges, and where its own levels pointed to a narrower gap. So a place that symmetry doesn't fix is usually taken from those bands, and is only rough.", "The change that spin–orbit coupling makes to the gap is from HSE06 made self-consistent with it.", "Coordinates of k are in the reciprocal axes of the conventional cell."], "values": {"band_gap_eV": 1.3, "gap_type": "indirect", "valence_top_at": "near k = (0, 0.47, 0.42)", "conduction_bottom_at": "near k = (0.33, 0, 0)", "least_direct_gap_eV": 1.8, "least_direct_gap_at": "near k = (0, 0.36, 0.42)", "band_gap_with_spin_orbit_eV": 1.26, "least_direct_gap_with_spin_orbit_eV": 1.79}, "structure": {"cell": {"a": 3.787, "b": 10.806, "c": 4.441}, "sites": [["Sn", "2a", 0, 0.1382, 0], ["Ge", "2a", 0, 0.6217, 0.242], ["S", "2a", 0, 0.4054, 0.3924], ["S", "2a", 0, 0.8975, 0.8962]], "relaxed_in": "r²SCAN+rVV10", "starting_structure": "a calculated one from the Open Quantum Materials Database"}, "ground_state": {"method": "r²SCAN+rVV10", "program": "dft", "energy_above_hull_meV_per_atom": 24, "band_gap_eV": 1.05, "band_gap_with_spin_orbit_eV": 1.01, "magnetic_order": "none"}, "run_times": {"this_property": ["HSE06 single point with band energies, 2 runs (8 atoms): 8 s (30 k-points, bands at 3 k-points) and 29 s (108 k-points, bands at 8 k-points) on 16 vCPUs (AMD EPYC).", "HSE06+SOC single point with band energies (8 atoms, 30 k-points, bands at 3 k-points): 63 s on 16 vCPUs (AMD EPYC).", "Together these used 27 vCPU-minutes."]}}